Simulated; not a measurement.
{"formula": "TaNi4Ga", "space_group": "C2/m", "property": "optical response and colour of a metal", "method": {"name": "r²SCAN", "program": "dft", "known_error": "In our tests on 21 metals, its reflectance near 633 nm missed the measured one by 4 percentage points in the median, but by 19 to 28 in copper, TiN and AuAl₂, and in an earlier test by 38 in VN."}, "notes": ["The spectrum is that of independent particles, without local fields or spin–orbit coupling. The free electrons' damping isn't calculated, but taken as 0.1 eV. The transitions between bands are smeared by 0.1 eV, and their lifetimes, which would smooth peaks and dips, are left out.", "A reflectance is a flat surface's at normal incidence, and the colour is that of its mirror reflection in daylight. They and ε are means over polarisations. The film is free-standing and has that mean ε, and the sunlight is AM1.5G. The sphere is far smaller than the wavelength, and a value for a range is a mean over photon energy. The dip is the lowest clear local minimum from 390 to 750 nm, and its place is only rough.", "The lowest plasmon is taken as the first energy at which ε₁ rises through zero with an ε₂ under 2, or under 5 if that zero is sharp. The strongest peak of energy loss can lie far higher. Over 8 eV ε₁ often grazes zero, so the plasmon can be many eV wide, and another zero could have counted. Its energy hasn't been tested against measurement."], "structure": {"cell": {"a": 4.371, "b": 7.817, "c": 4.371, "beta": 103.8}, "sites": [["Ta", "2a", 0, 0, 0], ["Ni", "4g", 0, 0.3338, 0], ["Ni", "4h", 0, 0.1682, 0.5], ["Ga", "2d", 0, 0.5, 0.5]], "relaxed_in": "r²SCAN", "starting_structure": "a calculated one from the Alexandria database"}, "values": {"unscreened_plasma_energy_of_free_electrons_eV": 3.42, "least_unscreened_plasma_energy_over_polarisations_eV": 2.99, "polarisation_of_plasmon_and_onset": "in the direction in which the crystal conducts best", "lowest_plasmon_eV": 16.86, "interband_onset_eV": null, "reflectance_percent": {"450 nm": 50, "550 nm": 48, "633 nm": 48, "650 nm": 48}, "permittivity_at_633_nm": {"ε1": 5.3, "ε2": 17}, "dip_in_reflectance": {"wavelength_nm": 600, "reflectance_percent": 46}, "interband_ε2": {"0.5 eV": 81, "0.75 eV": 56, "1 eV": 40, "1.25 eV": 27, "1.5 eV": 21, "2 eV": 17, "3 eV": 22, "5 eV": 10}, "colour_CIELAB": {"L*": 75, "a*": -1, "b*": -2, "C*": 2}, "sunlight_absorbed_by_an_opaque_piece_percent": 44, "daylight_through_a_10_nm_film_percent": 24, "width_of_hyperbolic_range_eV": 0.0, "absorption_of_a_small_sphere_in_water_um2_per_um3": {"400 to 700 nm": 11, "700 to 1350 nm": 5.5}, "mean_interband_ε2_from_800_to_2500_nm": 43}, "ground_state": {"method": "r²SCAN", "program": "dft", "energy_above_hull_meV_per_atom": 84, "magnetic_order": "none"}, "notes_on_the_results": {"notes": ["The free electrons' plasma energy is 3.42 eV (4.0 at 36° from a, 3.2 along b and 3.0 at 49° from c). The plasmon is given for light polarised in the direction in which the crystal conducts best. That polarisation's ε₁ first rises through zero at 1.55 eV, but with an ε₂ of 22 that is too damped to count as a plasmon. The lowest zero that is sharp, or has little loss, is the plasmon at 16.86 eV.", "Up to 8 eV, the mean ε₂ of the transitions between bands has a local peak of 23 at 3.2 eV. For light polarised in the direction in which the crystal conducts best, the ε₂ of the transitions between bands is already over 1 at 0.3 eV, the lowest energy that is looked at, so no onset is given. A clear window, in which it stays under 1 just above the plasmon, is looked for only where the plasmon lies under 5 eV.", "The absorption of a small sphere of it in water has no strong, clear peak between 0.5 and 5 eV, but rises to 53 μm² per μm³ by 5 eV. The sphere's plasmon needs ε₁ near −3.5 and a small ε₂.", "From 0.74 eV to 1.92 eV, ε₁ is negative for one polarisation and positive for another, and that is the widest of several such stretches. But to count as hyperbolic it has to be larger in size than ε₂ in both, and no such range is 0.05 eV wide. Within that stretch it comes nearest at 1.45 eV, where ε is −4.3 + 22i at 32° from a and 4.5 + 22i along b."]}, "run_times": {"this_property": ["r²SCAN single point with independent-particle optics (6 atoms, 864 k-points, 432-point k-mesh for the optics, 99 bands, k·p interpolation between the k-points): 3.1 min on 4 vCPUs (Intel Xeon)."]}}